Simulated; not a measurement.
{"formula": "LuCrF6", "space_group": "Fm-3m", "property": "band gap", "method": {"name": "HSE06, without phonons or spin–orbit coupling", "program": "dft", "known_error": "In our tests on 44 magnetic insulators of 3d metals, HSE06 missed the measured gap, mostly an edge of absorption, by 0.7 eV on average, and was usually too wide."}, "notes": ["Whether the gap is direct is judged in the zone of the magnetic cell, which is twice as large as the crystal's primitive cell and folds its bands.", "Excitations within a partly filled d shell can absorb light far below this gap.", "HSE06 with spin–orbit coupling isn't set up here for magnets.", "Spin–orbit coupling, which is left out, may change this gap.", "The remaining notes are on the crystal's structure and ground state.", "r²SCAN+U can choose the wrong magnetic order, or give one to a crystal that really has none."], "structure": {"cell": {"a": 8.066}, "sites": [["Lu", "4a", 0, 0, 0], ["Cr", "4b", 0.5, 0.5, 0.5], ["F", "24e", 0.2635, 0, 0]], "relaxed_in": "r²SCAN+U (U = 1 eV on Cr)", "starting_structure": "a calculated one, made by putting other elements into a structure from the Materials Project or the Crystallography Open Database and relaxing it with the learned potential PET-OMat"}, "values": {"band_gap_eV": 6.06, "gap_type": "direct", "least_direct_gap_eV": 6.06, "band_gap_with_spin_orbit_eV": null, "sizes_of_the_largest_moments_within_atomic_spheres_μB": {"Cr": 2.43}}, "ground_state": {"method": "r²SCAN+U", "program": "dft", "energy_above_hull_meV_per_atom": 35, "band_gap_eV": 4.24, "magnetic_order": "antiferromagnetic"}, "run_times": {"this_property": ["HSE06 single point with band energies (16 atoms, 25 k-points, bands at 4 k-points, spin-polarised): 46 s on 16 vCPUs (Intel Xeon)."]}}